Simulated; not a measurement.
{"material": "amorphous Bi₅₈Hf₂₄Ta₁₈ oxide", "nominal_atomic_percent": {"Bi": 20.71, "Hf": 8.57, "O": 64.29, "Ta": 6.43}, "how_its_cells_were_made": "The learned potential PET-MAD-S 1.6 cooled 6 melts of about 100 atoms (starting temperature 3600 to 4500 K) at 80 to 98 K/ps, with its pressure corrected to DFT's, to 45% of their starting temperature, and then to 300 K in a few ps. VASP, in r²SCAN+rVV10 without spin, then relaxed each glass's atoms and volume at 0 K. Springs kept the hot anions from pairing. So fast a quench leaves more disorder than a real glass has, and the composition may really crystallise or unmix.", "cell": "Number 1 of 6. One cell's values scatter about the glass's.", "atoms_in_the_cell": {"Bi": 20, "Hf": 9, "O": 63, "Ta": 6}, "structure": {"method": "A learned potential's quench, last relaxed in r²SCAN+rVV10 by our DFT code.", "cubic_cell_side_angstrom": 11.529, "positions_angstrom": {"Bi": [[3.22, 9.09, 6.89], [0.57, 2.88, 9.76], [8.57, 2.62, 10.5], [0.58, 1.31, 4.98], [3.95, 3.48, 10.44], [10.02, 11.4, 8.42], [9.59, 3.04, 7.02], [2.94, 4.79, 3.36], [8.98, 9.12, 3.58], [9.41, 7.88, 7.16], [6.77, 11.3, 2.4], [5.85, 6.65, 1.77], [1.96, 5.39, 7.16], [3.48, 9.65, 0.12], [9.28, 8.93, 10.97], [2.64, 1.76, 1.95], [5.86, 6.86, 5.87], [0.07, 4.12, 1.56], [4.51, 6.68, 9.18], [6.6, 10.08, 8.28]], "Hf": [[3.9, 9.2, 3.44], [6.08, 3.7, 7.34], [10.89, 5.93, 9.47], [9.1, 5.88, 4.25], [4.47, 0.76, 5.94], [2.11, 0.45, 8.18], [1.01, 8.93, 9.34], [2.21, 6.41, 0.39], [7.81, 0.5, 5.68]], "O": [[5.14, 4.76, 2.54], [3.09, 8.65, 8.98], [6.95, 2.59, 2.45], [2.44, 0.04, 0.56], [10.17, 3.85, 10.17], [9.76, 3.77, 4.67], [5.13, 9.95, 2.02], [10.76, 1.09, 10.53], [0.96, 6.96, 8.26], [10.81, 5.73, 3.08], [2.32, 1.02, 6.15], [4.71, 4.37, 8.77], [11.44, 10.95, 1.67], [7.59, 4.52, 3.77], [5.51, 8.68, 7.06], [4.09, 7.29, 0.69], [0.25, 4.45, 8.32], [2.95, 5.4, 10.23], [2.84, 2.02, 9.36], [0.35, 1.57, 8.07], [7.54, 3.95, 9.06], [1.29, 3.23, 3.21], [11.15, 9.95, 10.81], [9.4, 5.88, 7.95], [1.59, 10.98, 9.92], [11.16, 8.62, 2.85], [6.43, 5.82, 7.68], [6.03, 1.51, 4.63], [2.62, 4.46, 1.19], [2.48, 9.53, 2.04], [8.06, 6.94, 5.71], [1.18, 10.1, 7.65], [9.76, 1.0, 6.34], [1.64, 6.56, 2.37], [8.84, 1.63, 8.69], [9.69, 3.01, 1.72], [3.84, 11.08, 7.61], [1.82, 8.32, 11.19], [1.83, 0.41, 3.39], [6.37, 6.08, 10.63], [6.19, 0.13, 6.83], [5.62, 4.41, 5.47], [8.27, 9.92, 1.75], [4.84, 7.46, 3.51], [10.6, 8.05, 9.35], [7.23, 10.52, 4.29], [0.41, 5.86, 11.19], [1.48, 6.07, 5.16], [7.77, 7.91, 8.76], [1.81, 8.69, 4.24], [8.34, 10.38, 7.01], [3.97, 2.81, 3.82], [7.6, 2.62, 6.41], [8.29, 7.2, 2.98], [8.79, 1.14, 3.87], [8.51, 10.52, 9.86], [9.1, 6.18, 10.56], [10.53, 7.18, 5.11], [3.75, 6.63, 7.1], [0.82, 1.95, 0.82], [4.7, 2.37, 7.08], [11.46, 10.8, 4.63], [4.18, 10.55, 4.8]], "Ta": [[8.72, 2.88, 3.27], [0.52, 7.1, 3.88], [5.8, 3.36, 3.84], [0.84, 10.13, 3.13], [0.52, 0.06, 11.52], [7.7, 6.0, 9.34]]}}, "density": {"method": "The volume that VASP's r²SCAN+rVV10 gave after the learned potential's quench.", "known_error": "It was 4% from the measured density (root mean square) in 45 oxide glasses and dense films.", "g_per_cm3": 8.54}, "thermal_conductivity": {"method": "Calculated by the harmonic theory of Allen and Feldman, in r²SCAN+rVV10 without spin, by our plane-wave PAW DFT code. That relaxed the cell's atoms again at its volume, to 0.003 eV/Å, and found its force constants by perturbation theory, at 500 eV and Γ. They were interpolated to 4×4×4 wavevectors, with the long-ranged forces of the Born charges. A mode's diffusivity sums its couplings to the others by the heat flux, and we gave that sum's delta function a Gaussian's standard deviation of 0.94 meV, which is four spacings of the lower half of the modes. The modes have Bose–Einstein statistics, and the structure is frozen at every temperature. Anharmonicity, the long free paths of sound waves, any electrons' heat and a film's interfaces are left out.", "known_error": "It usually reads low, and it failed its check on films. For about 55 bulk oxide glasses at room temperature, it gave a median 0.8 of the measured value, and 0.65 to 1.1 for eight in ten. About a quarter of those were measured as diffusivities, which we multiplied by our own heat capacities. For 19 oxide and nitride films the median was 0.8 too, but that range was 0.5 to 1.6, and it predicted the changes between one laboratory's films no better than assuming none. In–Zn and In–Ga–Zn oxides read 0.45 to 0.75, and no oxide of Hf or Zr could be checked. Other temperatures are nearly unchecked, and the cold values can be much lower still, as Si₃N₄'s was at 100 K.", "at_300_k_w_per_m_k": 0.573, "along_x_y_and_z_at_300_k_w_per_m_k": [0.575, 0.642, 0.503], "by_temperature_w_per_m_k": {"100 K": 0.289, "150 K": 0.394, "200 K": 0.475, "250 K": 0.532, "300 K": 0.573, "400 K": 0.623, "500 K": 0.65, "600 K": 0.666}}, "dielectric_response": {"method": "Perturbation theory in r²SCAN+rVV10 by our DFT code, on a shifted 2×2×2 mesh, with the ions' part from the harmonic modes at Γ. One soft mode can dominate that part in a cell.", "known_error": "These weren't themselves checked against measurements. In 356 oxide cells both constants were a median 2% above those of a method in VASP, whose static constant erred by about 25% against measured oxides. That one was 1.6 to 1.8 times too high for five of nine films with much La or Zr, and only 0.4 to 0.6 of the four highest measured constants, those of Nb₂O₅, SrTa₂O₆, LaLuO₃ and a bismuth borate.", "electronic_dielectric_constant": 4.79, "static_dielectric_constant": 26.3, "mean_born_charges_e": {"Bi": 4.02, "Hf": 5.12, "O": -2.58, "Ta": 5.97}}, "run_times": ["r²SCAN+rVV10 relaxation, perturbation theory with a field and Allen–Feldman sums in our DFT code (98 atoms): 858 s on 16 vCPUs (AMD EPYC)."]}